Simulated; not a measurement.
{"formula": "BaSrH4", "space_group": "P4/mmm", "property": "refractive index and optical absorption", "method": {"name": "r²SCAN by independent particles, moved to HSE06's gap, without excitons, local fields, phonons or spin–orbit coupling", "program": "dft", "known_error": "In our tests on 54 crystals with direct gaps over 1.2 eV, it missed the refractive index measured below the gap by 3% on average, while Abbe numbers were about a quarter too high, and absorption near the edge was often only half the measured."}, "notes": ["The onsets share the error of HSE06's gap. In our tests on 150 semiconductors to which it gave 1 to 4 eV, HSE06 missed the measured gap by 0.3 eV on average, and was up to about 1 eV too narrow in ionic ones.", "The remaining notes are on the crystal's structure and ground state.", "The gap in r²SCAN is typically 20 to 30% too narrow, by our tests."], "structure": {"cell": {"a": 4.296, "c": 6.144}, "sites": [["Ba", "1a", 0, 0, 0], ["Sr", "1d", 0.5, 0.5, 0.5], ["H", "4i", 0, 0.5, 0.2639]], "relaxed_in": "r²SCAN", "starting_structure": "a calculated one from the Alexandria database"}, "values": {"refractive_index_at_long_wavelengths": 1.81, "electronic_permittivity": 3.29, "refractive_index_at_589_nm": 1.89, "refractive_index_at_589_nm_by_polarisation": {"across c": 1.88, "along c": 1.89}, "birefringence_at_long_wavelengths": 0.007, "birefringence_at_589_nm": 0.006, "abbe_number": null, "onset_of_direct_absorption_at_1_per_μm_eV": 3.06, "onset_above_band_gap_eV": 1.36, "onset_of_direct_absorption_at_10_per_μm_eV": 3.91, "direct_absorption_at_589_nm_per_μm": 0, "efficiency_of_an_ideal_solar_cell_0.5_μm_thick_by_direct_absorption_percent": 2.0}, "ground_state": {"method": "r²SCAN", "program": "dft", "energy_above_hull_meV_per_atom": 47, "magnetic_order": "none"}, "notes_on_the_results": {"notes": ["Every transition is moved up by 0.58 eV, which makes the least direct gap 2.03 eV, as in HSE06. The band gap in HSE06 is 1.70 eV, and without phonons nothing is absorbed between the two.", "The transition across r²SCAN's least direct gap, at Γ, is forbidden or nearly so: its Kane energy 2|p|²/m is under 0.01 eV. The first transition at that point whose mean Kane energy is 1 eV or more lies 1.31 eV higher.", "Direct absorption that is under 1 per μm, but can still matter in a thick piece, begins at the least direct gap of 2.03 eV.", "Some polarisation reaches 1 per μm at 3.05 eV, and at 3.34 eV all of them do, a spread of 0.29 eV. By axis, it is first reached at 3.05 eV across c and 3.34 eV along c.", "Up to 9 eV, the mean ε₂, smoothed by 0.1 eV, has peaks of 4.1 at 5.7 eV and 3.3 at 7.0 eV.", "The mean index rises by 0.0636 from 656 to 486 nm, for an Abbe number of 13.9, which doesn't count, since the crystal absorbs at or near those wavelengths.", "Sunlight (AM1.5G) offers 22.4 mA/cm² above the band gap of 1.70 eV, of which a film 500 nm thick on a mirror, with no reflection at its front, absorbs 1.6 by direct transitions. With only the radiative loss of a perfect absorber with that gap, a film's efficiency would be 2.0%. With so indirect a gap a real film also absorbs with a phonon's help, as silicon does, and could be far more efficient."]}, "run_times": {"this_property": ["HSE06 single point with band energies (6 atoms, 245 k-points, bands at 1 k-point): 7 s on 16 vCPUs (Intel Xeon).", "r²SCAN single point with independent-particle optics (6 atoms, 150 k-points, 75-point k-mesh for the optics, 45 bands, k·p interpolation between the k-points): 22 s on 4 vCPUs (Intel Xeon).", "r²SCAN single point with independent-particle optics (6 atoms, 150 k-points, 1 k-point for the optics, 19 empty bands): 5 s on 4 vCPUs (Intel Xeon).", "Together these used 3.7 vCPU-minutes."]}}